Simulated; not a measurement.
{"formula": "SrIn4Ga2", "space_group": "Cmmm", "property": "plasma frequency and Fermi velocity", "method": {"name": "r²SCAN", "program": "The DFT code and BoltzTraP2 26.3.1", "known_error": "In our tests on 28 metals, its plasma frequencies missed the measured ones by 13% in the median and were mostly too high, most of all in the magnets Fe and FeSn, at 1.7 and 2.6 times the measured."}, "notes": ["BoltzTraP2 interpolated the bands from 1331 irreducible k-points. The sums over the Fermi surface are at 300 K, without spin–orbit coupling. The plasma frequency is Drude's, unscreened. All electrons are taken to have one mean free path λ, which isn't calculated. Correlations that make electrons heavier are left out."], "values": {"plasma_frequency_eV": 5.69, "rms_fermi_velocity_1e5_m_per_s": 8.28, "resistivity_times_mean_free_path_1e-16_ohm_m2": 13.6, "lowest_plasma_frequency_eV": 5.02, "highest_plasma_frequency_eV": 6.05, "resistivity_times_mean_free_path_along_best_axis_1e-16_ohm_m2": 12.0, "resistivity_times_mean_free_path_along_worst_axis_1e-16_ohm_m2": 16.9}, "structure": {"cell": {"a": 4.722, "b": 16.112, "c": 4.694}, "sites": [["Sr", "2a", 0, 0, 0], ["In", "4i", 0, 0.3163, 0], ["In", "4j", 0, 0.1775, 0.5], ["Ga", "4j", 0, 0.4223, 0.5]], "relaxed_in": "r²SCAN", "starting_structure": "a calculated one from the Alexandria database"}, "ground_state": {"method": "r²SCAN", "program": "dft", "energy_above_hull_meV_per_atom": 83, "magnetic_order": "none"}, "notes_on_the_results": {"notes": ["The plasma frequency is 6.05 eV along c, 5.95 along b and 5.02 along a, with a root mean square of 5.69. On their own k-mesh, these sums have 0.46 states per eV and atom at the Fermi level.", "The resistivity times λ is 12.0 × 10⁻¹⁶ Ω m² along b, 12.9 along c and 16.9 along a, with a harmonic mean of 13.6."]}, "run_times": {"this_property": ["r²SCAN single point with band energies (7 atoms, 280 k-points, bands at 84 k-points): 19 s on 4 vCPUs (AMD EPYC).", "r²SCAN single point with band energies, 6 runs (7 atoms, 280 k-points): from 7 s (bands at 204 k-points) to 13 s (bands at 1,331 k-points) on 16 vCPUs (AMD EPYC), summing to 63 s.", "BoltzTraP2, band interpolation and Boltzmann transport, 4 runs (7 atoms, 4 bands): from 8 s (84 irreducible k-points) to 21 s (1,331 irreducible k-points) on 4 vCPUs (AMD EPYC), summing to 53 s.", "Together these used 22 vCPU-minutes."]}}